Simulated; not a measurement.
{"formula": "MoSeS", "space_group": "R3m", "property": "point defect", "of": {"defect": "interstitial H"}, "method": {"name": "r²SCAN+rVV10 supercell at one k-point, searched from several starting structures in PBEsol, corrected for its size, and set against HSE06's band edges", "program": "VASP 6.6.1, with our DFT code for the band edges and the permittivity, and pydefect 0.10.1 for the correction", "known_error": "This sort of defect wasn't checked systematically, but donors' levels deeper than 0.1 eV were 0.4 eV from measured ones on average, and anion vacancies' 0.6 eV; formation energies were 0.5 eV off for Schottky and Frenkel pairs, nearly all in halides, and a like calculation of neutral oxygen vacancies was 0.8 eV off."}, "notes": ["Charges from +1 to −1 were calculated, in a supercell of 48 atoms whose images lie 9.8 Å apart. There, at one mean-value k-point, away from Γ, VASP relaxed twelve defect structures with PBEsol, and then, with r²SCAN+rVV10, the best at each charge that the defect held. A relaxation stops, often at its first step in the second functional, once it is predicted to gain under 4 meV more in the first or 8 meV in the second, and that gain is counted. One that runs out of steps may have up to 50 meV left. The size correction (after Kumagai and Oba) uses a static permittivity of 6.6 to 16.0 by axis.", "H₂ is taken as no richer than at 1000 K and 1 bar, and all else is at 0 K. Steam and hydrogen's other gaseous compounds are counted only as solids at 0 K, so in a crystal that hydrogen reduces easily the true formation energy is higher."], "caution": "Some of these results are doubtful; see the notes after them.", "structure": {"cell": {"a": 3.24, "c": 19.014}, "sites": [["Mo", "3a", 0, 0, 0], ["Se", "3a", 0, 0, 0.4223], ["S", "3a", 0, 0, 0.2534]], "relaxed_in": "r²SCAN+rVV10", "starting_structure": "a calculated one from the Open Quantum Materials Database"}, "values": {"host_band_gap_eV": 1.37, "stable_charges": [1, 0, -1], "transition_levels": [{"charges": "+1/0", "above_valence_band_eV": 0.94, "below_conduction_band_eV": 0.43}, {"charges": "0/-1", "above_valence_band_eV": 1.29, "below_conduction_band_eV": 0.07}], "formation_energy_with_fermi_level_at_valence_band_top_eV": {"+1": 1.19, "0": 2.12, "-1": 3.41}, "formation_energy_with_fermi_level_in_mid_gap_eV": 1.87, "growth_for_these_energies": {"favours_the_defect": "most", "chemical_potentials_from_elements_at_0_K_eV": {"H": -0.71}, "in_equilibrium_with": ["H₂ gas at 1000 K and 1 bar"]}, "unpaired_electrons": {"+1": 0, "0": 1, "-1": 0}, "capture_of_a_carrier": {"charge_before": 0, "captures": "hole", "zero_phonon_line_eV": 0.94, "relaxation_energy_eV": 0.08, "mean_phonon_energy_meV": null, "huang_rhys_factor": null, "classical_barrier_to_nonradiative_capture_eV": null, "emission_peak_if_radiative_eV": 0.86, "emission_width_at_300_K_eV": 0.15}}, "ground_state": {"method": "r²SCAN+rVV10", "program": "our DFT code", "energy_above_hull_meV_per_atom": 7, "magnetic_order": "none"}, "notes_on_the_results": {"notes": ["Aligned by the mean electrostatic potential, HSE06's valence-band top lies 0.24 eV below r²SCAN+rVV10's, and its conduction-band bottom 0.19 eV above r²SCAN+rVV10's, whose gap is 0.94 eV with the supercell's settings. Unless it is said below, a deep level stays put while those edges move, so its depth changes by that edge's shift.", "At a charge of +1, it has 3 Mo at 1.88 Å. At a charge of 0, with one unpaired electron and 56% of the atoms' spin on two Mo, it has 3 Mo at 1.91 Å. At a charge of −1, it has 3 Se at 2.01 to 2.14 Å.", "At a charge of 0 the defect can capture a hole from the valence-band top, which frees 0.94 eV. The atoms then move, by 1.0 amu^½ Å in mass-weighted distance, and give 0.08 eV to phonons, so the emission peaks at 0.86 eV. They relax too little within the cell for the phonons' energy to be told from noise, but by a classical estimate the band is 0.15 eV wide at half its height at 300 K. As it came, that energy is 35 meV, for a Huang–Rhys factor of 2.2, which is only for information. The two states' parabolas cross 2.4 eV up, which is the classical barrier to capture without light. Any error in HSE06's gap passes into these energies. With so little relaxation the barrier can't be told from noise either. In our tests in GaN, this method's emission peaks were 0.15 to 0.9 eV too low.", "The level (0/−1) lies inside r²SCAN's own conduction band, and would leave the gap if it moved with that edge to HSE06's. The level (0/−1) lies so near the conduction-band bottom that the charge −1 may not be stable. Only its likeliest places were calculated, so a lower one may have been missed. Only the nearest neighbours are listed, so longer bonds may be left out.", "The remaining notes are on the crystal's structure and ground state.", "At its size, the gap in r²SCAN+rVV10 is typically 20 to 40% too narrow, by our tests, and can be under half the real one."]}, "run_times": {"this_property": ["Our DFT code, r²SCAN single point, 2 runs (3 atoms): 4 s (196 k-points) and 4 s (722 k-points) on 4 vCPUs (AMD EPYC).", "Our DFT code, r²SCAN single point with band energies, 3 runs (3 atoms): from 3 s (196 k-points, bands at 37 k-points) to 7 s (432 k-points, bands at 4 k-points) on 4 vCPUs (AMD EPYC), summing to 15 s.", "Our DFT code, HSE06 single point with band energies (3 atoms, 432 k-points, bands at 3 k-points): 31 s on 16 vCPUs (AMD EPYC).", "Our DFT code, r²SCAN DFPT Γ-point phonons, permittivity and Born charges with their ground state (3 atoms, 338 k-points, further k-points of its own for the field's response): 37 s on 4 vCPUs (AMD EPYC).", "pydefect, finite-size charge corrections, 14 runs: 2 to 3 s each on 4 vCPUs (AMD EPYC), summing to 29 s.", "Its runs, timed or not, include those on the perfect crystal, and any on an element, but not those behind its hull of competing phases."]}}